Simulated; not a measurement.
{"formula": "IrZn2", "space_group": "Cmcm", "property": "Bader charges", "method": {"name": "r²SCAN, with Bader's analysis of the density", "program": "our DFT code", "known_error": "In our tests on over 100 crystals, our DFT code's and VASP's mean charges of an element differed by 0.01 e in the median, and by about 0.3 e at most, in perchlorates, where our DFT code's match a calculation with all the electrons."}, "notes": ["Sites are numbered by element in the order of the structure's list, and are given only where an element's atoms differ by 0.05 e or more.", "A Bader charge is not an oxidation state: in a salt it's usually smaller, and in an alloy it also counts how the atoms share the space.", "Our own script averages the atoms' charges, and gives any maximum of the density on a bond between two like atoms of a non-metal or metalloid to those atoms.", "Electrons between the atoms, as in an electride, count as an atom's unless the density has a maximum there.", "The values leave out spin–orbit coupling."], "structure": {"cell": {"a": 2.986, "b": 13.16, "c": 4.163}, "sites": [["Ir", "4c", 0, 0.1049, 0.25], ["Zn", "4c", 0, 0.4375, 0.25], ["Zn", "4c", 0, 0.7687, 0.25]], "relaxed_in": "r²SCAN", "starting_structure": "a calculated one from the Alexandria database"}, "values": {"mean_charges_e": {"Ir": -0.91, "Zn": 0.46}, "charges_of_unlike_sites_e": {"Zn1": 0.48, "Zn2": 0.43}, "mean_basin_volumes_Å3": {"Ir": 19.1, "Zn": 10.9}}, "ground_state": {"method": "r²SCAN", "program": "our DFT code", "energy_above_hull_meV_per_atom": 6, "magnetic_order": "none"}, "run_times": {"this_property": ["Our DFT code, r²SCAN single point with Bader charges (6 atoms, 1,120 k-points): 34 s on 4 vCPUs (AMD EPYC)."]}}